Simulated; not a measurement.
{"formula": "La3Ir3Ga", "space_group": "Cmcm", "property": "Bader charges", "method": {"name": "r²SCAN, with Bader's analysis of the density", "program": "our DFT code", "known_error": "In our tests on over 100 crystals, our DFT code's and VASP's mean charges of an element differed by 0.01 e in the median, and by about 0.3 e at most, in perchlorates, where our DFT code's match a calculation with all the electrons."}, "notes": ["Sites are numbered by element in the order of the structure's list, and are given only where an element's atoms differ by 0.05 e or more.", "A Bader charge is not an oxidation state: in a salt it's usually smaller, and in an alloy it also counts how the atoms share the space.", "Our own script averages the atoms' charges, and gives any maximum of the density on a bond between two like atoms of a non-metal or metalloid to those atoms.", "Electrons between the atoms, as in an electride, count as an atom's unless the density has a maximum there.", "The values leave out spin–orbit coupling."], "values": {"mean_charges_e": {"La": 1.39, "Ir": -1.46, "Ga": 0.21}, "charges_of_unlike_sites_e": {"Ir1": -1.61, "Ir2": -1.39}, "mean_basin_volumes_Å3": {"La": 21.7, "Ir": 25.9, "Ga": 16.9}}, "structure": {"cell": {"a": 4.172, "b": 10.871, "c": 14.094}, "sites": [["La", "4c", 0, 0.0175, 0.25], ["La", "8f", 0, 0.2911, 0.1077], ["Ir", "4c", 0, 0.7378, 0.25], ["Ir", "8f", 0, 0.4239, 0.5866], ["Ga", "4a", 0, 0, 0]], "relaxed_in": "r²SCAN", "starting_structure": "a calculated one from the Alexandria database"}, "ground_state": {"method": "r²SCAN", "program": "our DFT code", "energy_above_hull_meV_per_atom": 40, "magnetic_order": "none"}, "run_times": {"this_property": ["Our DFT code, r²SCAN single point with Bader charges (14 atoms, 288 k-points): 27 s on 16 vCPUs (Intel Xeon)."]}}